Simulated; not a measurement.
{"formula": "YFeRu", "space_group": "Imma", "property": "plasma frequency and Fermi velocity", "method": {"name": "r²SCAN", "program": "The DFT code and BoltzTraP2 26.3.1", "known_error": "In our tests on 28 metals, its plasma frequencies missed the measured ones by 13% in the median and were mostly too high, most of all in the magnets Fe and FeSn, at 1.7 and 2.6 times the measured."}, "notes": ["BoltzTraP2 interpolated the bands from 298 irreducible k-points. The sums over the Fermi surface are at 300 K, without spin–orbit coupling. The plasma frequency is Drude's, unscreened. All electrons are taken to have one mean free path λ, which isn't calculated. Correlations that make electrons heavier are left out.", "These are the figures of the magnetic order that is given, and can change much with that order.", "The remaining notes are on the crystal's structure and ground state.", "r²SCAN puts the magnetic metals Cr, Fe and Co too low in energy beside many of their compounds, so one that has been made can seem unstable, most of all where that element is among its competing phases.", "r²SCAN can give a metal moments that are too large, or that the real one lacks, and can choose the wrong order."], "structure": {"cell": {"a": 5.215, "b": 5.395, "c": 7.372}, "sites": [["Y", "4e", 0, 0.25, 0.6264], ["Fe", "4c", 0.25, 0.25, 0.25], ["Ru", "4a", 0, 0, 0]], "relaxed_in": "r²SCAN", "starting_structure": "a calculated one from the Open Quantum Materials Database"}, "values": {"plasma_frequency_eV": 3.74, "rms_fermi_velocity_1e5_m_per_s": 3.58, "resistivity_times_mean_free_path_1e-16_ohm_m2": 13.6, "lowest_plasma_frequency_eV": 3.3, "highest_plasma_frequency_eV": 4.47, "resistivity_times_mean_free_path_along_best_axis_1e-16_ohm_m2": 10.5, "resistivity_times_mean_free_path_along_worst_axis_1e-16_ohm_m2": 16.2, "spin_polarisation_of_current_percent": -20}, "ground_state": {"method": "r²SCAN", "program": "dft", "energy_above_hull_meV_per_atom": 3, "magnetic_order": "ferromagnetic"}, "notes_on_the_results": {"notes": ["The plasma frequency is 4.47 eV along b, 3.32 along c and 3.30 along a, with a root mean square of 3.74.", "The resistivity times λ is 10.5 × 10⁻¹⁶ Ω m² along b, 15.8 along a and 16.2 along c, with a harmonic mean of 13.6.", "The mean plasma frequency is 2.36 eV for the majority spin and 2.89 eV for the minority spin, which add in squares. In these sums the two spins have 0.30 and 0.42 states per eV and atom, with root-mean-square velocities of 3.50 and 3.64 × 10⁵ m/s. With one relaxation time, the current's spin polarisation is 20%, in favour of the minority spin."]}, "run_times": {"this_property": ["r²SCAN single point with band energies, 3 runs (6 atoms, 10×10×10 k-mesh, spin-polarised): from 13 s (bands at 125 k-points) to 32 s (bands at 298 k-points) on 16 vCPUs (AMD EPYC), summing to 63 s.", "BoltzTraP2, band interpolation and Boltzmann transport, 2 runs (6 atoms): 9 s (12 bands, 125 irreducible k-points) and 10 s (13 bands, 298 irreducible k-points) on 4 vCPUs (AMD EPYC).", "Together these used 18 vCPU-minutes."]}}